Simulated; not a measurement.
{"material": "NiAl(110) on TiSi₂(111) (C49 structure)", "family": "metal films on ceramics with which they would react", "design": {"metal": "NiAl(110)", "substrate": "C49-TiSi2(111)"}, "interface": "NiAl(110) on TiSi₂(111) (C49 structure)", "metal_structure": "caesium chloride", "model": "A clean film on a clean face, at 0 K. It is strained to a common cell with at least six of its atoms to a layer, and never to a smaller one or a multiple of that, even where the two lattices match, so it usually meets the face at many different sites. The work of adhesion is the work to part them, or twice the metal's surface energy if that is less. The contact angle follows from it by the Young–Dupré equation.", "method": "r²SCAN+rVV10 with PAW at 450 eV, in the DFT code. The learned potential PET-MAD searched for the face's reconstruction and the film's placing, and DFT relaxed the lowest that it found, with the ceramic's lower half held and the film's outer layers rigid. There is no dipole correction. Each material's crystal and surface energy, and an insulator's band edges, were calculated once beforehand, and aren't among this design's timed runs.", "check_against_measurements": {"summary": "This method failed its check. On 45 pairs that would react, changes in the work of adhesion were 1.3 J/m² from those of liquid drops, mostly read at second hand, where 0.45 was allowed and predicting none gives 0.94. Under half of the large changes had the right sign. The drops' works were divided by 0.78, for temperature. A real drop lies on the products of its reaction, while this film lies on the unreacted crystal. The angle was not scored, and the height and any barrier are unchecked.", "properties": {}}, "warnings": ["The film is perfectly ordered, and none of its elements is let gather at a face. Its contact angle is only formal."], "work_of_adhesion_J_per_m2": 2.56, "work_to_part_J_per_m2": 2.56, "work_to_part_before_sides_relax_J_per_m2": 3.44, "work_to_part_by_PET_MAD_J_per_m2": 2.18, "given_back_as_sides_relax_J_per_m2": {"film": 0.7, "ceramic": 0.18}, "contact_angle_degrees": 74, "metal_surface_energy_J_per_m2": 2.0, "ceramic_surface_energy_mean_of_both_faces_J_per_m2": 1.95, "first_layer_above_highest_ceramic_atom_angstrom": 1.72, "first_layer_to_nearest_ceramic_atom": {"Al–Si": {"least_angstrom": 2.46, "mean_angstrom": 2.64, "film_atoms": 6, "film_atoms_near_the_least": 5, "near_means_within_angstrom": 0.35}, "Al–Ti": {"least_angstrom": 2.81, "mean_angstrom": 3.33, "film_atoms": 6, "film_atoms_near_the_least": 3, "near_means_within_angstrom": 0.35}, "Ni–Si": {"least_angstrom": 2.2, "mean_angstrom": 2.33, "film_atoms": 6, "film_atoms_near_the_least": 6, "near_means_within_angstrom": 0.35}, "Ni–Ti": {"least_angstrom": 2.89, "mean_angstrom": 3.29, "film_atoms": 6, "film_atoms_near_the_least": 4, "near_means_within_angstrom": 0.35}}, "in_the_top_angstrom_of_a_cell_of_the_bare_face": "3 Si and 1 Ti", "area_angstrom2": 68.6, "film_principal_strains": [0.0579, -0.0635], "angle_as_laid_between_film_shortest_in_plane_bond_and_face_shortest_repeat_degrees": 26.4, "k_mesh": [4, 3, 1], "crystals": ["TiSi₂ is indexed in Cmcm, with a = 3.521 Å, b = 13.469 Å, c = 3.562 Å, as DFT relaxed it. It started from the Materials Project's entry mp-1077503, which PET-MAD relaxed first.", "NiAl is indexed in Pm-3m, with a = 2.857 Å, as DFT relaxed it. It started from the Crystallography Open Database's entry 9008802, which PET-MAD relaxed first."], "structure_relaxed_by_PET_MAD": {"cell_angstrom": [[-6.07, 4.929, 0.0], [-7.852, -4.929, 0.0], [0.0, 0.0, 27.983]], "elements": ["Si", "Si", "Ti", "Ti", "Ti", "Ti", "Si", "Si", "Si", "Si", "Si", "Si", "Si", "Si", "Ti", "Ti", "Ti", "Ti", "Si", "Si", "Si", "Si", "Si", "Si", "Si", "Si", "Ti", "Ti", "Ti", "Ti", "Si", "Si", "Si", "Si", "Si", "Si", "Si", "Si", "Ti", "Ti", "Ti", "Ti", "Si", "Si", "Si", "Si", "Si", "Si", "Al", "Al", "Al", "Al", "Al", "Al", "Ni", "Ni", "Ni", "Ni", "Ni", "Ni", "Al", "Al", "Al", "Al", "Al", "Al", "Ni", "Ni", "Ni", "Ni", "Ni", "Ni", "Al", "Al", "Al", "Al", "Al", "Al", "Ni", "Ni", "Ni", "Ni", "Ni", "Ni", "Al", "Al", "Al", "Al", "Al", "Al", "Ni", "Ni", "Ni", "Ni", "Ni", "Ni"], "positions_angstrom": [[-6.299, 2.991, 5.5], [-7.189, -1.939, 5.5], [-8.185, -4.316, 5.846], [-7.294, 0.614, 5.846], [-11.768, -1.156, 6.572], [-4.807, -1.156, 6.572], [-4.792, 1.391, 6.356], [-5.683, -3.538, 6.356], [-9.344, -0.308, 7.154], [-2.384, -0.308, 7.154], [-9.791, -2.762, 7.19], [-8.9, 2.167, 7.19], [-6.308, 0.433, 8.098], [-7.198, -4.496, 8.098], [-7.373, -1.949, 8.179], [-6.482, 2.98, 8.179], [-3.852, 1.244, 8.912], [-10.812, 1.244, 8.912], [-11.755, -1.136, 9.05], [-4.794, -1.136, 9.05], [-9.323, -2.85, 9.744], [-8.432, 2.079, 9.744], [-8.887, -0.384, 9.746], [-1.926, -0.384, 9.746], [-5.502, 2.811, 10.514], [-6.395, -2.116, 10.514], [-6.52, 0.458, 10.683], [-7.405, -4.482, 10.676], [-10.798, -1.322, 11.367], [-3.848, -1.309, 11.409], [-4.002, 1.24, 11.519], [-10.979, 1.247, 11.515], [-8.474, -0.455, 12.176], [-1.507, -0.472, 12.229], [-8.906, -2.93, 12.18], [-8.038, 2.015, 12.221], [-5.555, 0.332, 13.164], [-12.551, 0.336, 13.212], [-5.607, 2.841, 13.019], [-6.479, -2.055, 13.026], [-2.909, 1.089, 13.855], [-9.926, 1.103, 13.853], [-11.105, -1.3, 13.976], [-4.254, -1.186, 14.426], [-8.25, -3.13, 14.539], [-7.504, 1.803, 14.617], [-7.993, -0.611, 14.516], [-0.744, -0.57, 14.614], [-10.884, 0.34, 16.409], [-13.755, 2.855, 16.717], [-15.613, 0.697, 16.512], [-12.12, -2.359, 16.224], [-16.932, -2.182, 16.461], [-20.057, 0.311, 16.386], [-11.429, 2.707, 16.214], [-8.475, 0.359, 16.504], [-15.827, 3.247, 15.662], [-13.27, 0.49, 16.466], [-17.813, 0.079, 16.415], [-14.52, -1.997, 16.385], [-12.286, 1.566, 18.458], [-15.402, 4.012, 18.436], [-16.973, 1.577, 18.515], [-13.929, -0.852, 18.452], [-18.586, -0.965, 18.436], [-15.491, -3.289, 18.467], [-9.963, 1.521, 18.443], [-13.051, 4.162, 18.51], [-14.64, 1.553, 18.564], [-11.642, -0.943, 18.365], [-16.251, -0.836, 18.418], [-19.244, 1.617, 18.335], [-10.803, 0.354, 20.463], [-13.838, 2.819, 20.463], [-15.444, 0.354, 20.463], [-12.409, -2.11, 20.463], [-17.049, -2.11, 20.463], [-20.084, 0.354, 20.463], [-11.518, 2.819, 20.463], [-8.483, 0.354, 20.463], [-16.158, 2.819, 20.463], [-13.123, 0.354, 20.463], [-17.764, 0.354, 20.463], [-14.729, -2.11, 20.463], [-12.321, 1.587, 22.483], [-15.356, 4.051, 22.483], [-16.961, 1.587, 22.483], [-13.926, -0.878, 22.483], [-18.567, -0.878, 22.483], [-15.532, -3.342, 22.483], [-10.0, 1.587, 22.483], [-13.035, 4.051, 22.483], [-14.641, 1.587, 22.483], [-11.606, -0.878, 22.483], [-16.246, -0.878, 22.483], [-19.282, 1.587, 22.483]]}, "structure_relaxed_by_DFT": {"cell_angstrom": [[-6.07, 4.929, 0.0], [-7.852, -4.929, 0.0], [0.0, 0.0, 27.983]], "elements": ["Si", "Si", "Ti", "Ti", "Ti", "Ti", "Si", "Si", "Si", "Si", "Si", "Si", "Si", "Si", "Ti", "Ti", "Ti", "Ti", "Si", "Si", "Si", "Si", "Si", "Si", "Si", "Si", "Ti", "Ti", "Ti", "Ti", "Si", "Si", "Si", "Si", "Si", "Si", "Si", "Si", "Ti", "Ti", "Ti", "Ti", "Si", "Si", "Si", "Si", "Si", "Si", "Al", "Al", "Al", "Al", "Al", "Al", "Ni", "Ni", "Ni", "Ni", "Ni", "Ni", "Al", "Al", "Al", "Al", "Al", "Al", "Ni", "Ni", "Ni", "Ni", "Ni", "Ni", "Al", "Al", "Al", "Al", "Al", "Al", "Ni", "Ni", "Ni", "Ni", "Ni", "Ni", "Al", "Al", "Al", "Al", "Al", "Al", "Ni", "Ni", "Ni", "Ni", "Ni", "Ni"], "positions_angstrom": [[-6.299, 2.991, 5.5], [-7.189, -1.939, 5.5], [-8.185, -4.316, 5.846], [-7.294, 0.614, 5.846], [-11.768, -1.156, 6.572], [-4.807, -1.156, 6.572], [-4.792, 1.391, 6.356], [-5.683, -3.538, 6.356], [-9.344, -0.308, 7.154], [-2.384, -0.308, 7.154], [-9.791, -2.762, 7.19], [-8.9, 2.167, 7.19], [-6.308, 0.433, 8.098], [-7.198, -4.496, 8.098], [-7.373, -1.949, 8.179], [-6.482, 2.98, 8.179], [-3.852, 1.244, 8.912], [-10.812, 1.244, 8.912], [-11.755, -1.136, 9.05], [-4.794, -1.136, 9.05], [-9.323, -2.85, 9.744], [-8.432, 2.079, 9.744], [-8.887, -0.384, 9.746], [-1.926, -0.384, 9.746], [-5.47, 2.799, 10.534], [-6.371, -2.126, 10.528], [-6.506, 0.439, 10.678], [-7.393, -4.504, 10.678], [-10.801, -1.33, 11.377], [-3.844, -1.321, 11.433], [-3.982, 1.226, 11.532], [-10.974, 1.232, 11.528], [-8.453, -0.476, 12.176], [-1.49, -0.499, 12.235], [-8.901, -2.949, 12.185], [-8.012, 1.993, 12.226], [-5.518, 0.315, 13.169], [-12.521, 0.327, 13.214], [-5.593, 2.83, 13.079], [-6.46, -2.073, 13.062], [-2.892, 1.079, 13.873], [-9.91, 1.083, 13.856], [-11.076, -1.303, 13.997], [-4.168, -1.218, 14.352], [-8.242, -3.139, 14.535], [-7.51, 1.77, 14.629], [-7.98, -0.657, 14.524], [-0.784, -0.574, 14.628], [-10.868, 0.345, 16.392], [-13.703, 2.845, 16.708], [-15.603, 0.736, 16.507], [-12.099, -2.374, 16.221], [-16.926, -2.202, 16.46], [-20.031, 0.31, 16.406], [-11.409, 2.706, 16.109], [-8.454, 0.357, 16.467], [-15.816, 3.203, 15.701], [-13.266, 0.432, 16.46], [-17.782, 0.049, 16.39], [-14.478, -2.019, 16.361], [-12.268, 1.555, 18.44], [-15.393, 4.007, 18.407], [-16.967, 1.574, 18.511], [-13.925, -0.866, 18.439], [-18.585, -0.978, 18.404], [-15.481, -3.292, 18.451], [-9.952, 1.508, 18.44], [-13.05, 4.169, 18.524], [-14.622, 1.547, 18.561], [-11.635, -0.95, 18.329], [-16.249, -0.829, 18.41], [-19.236, 1.61, 18.345], [-10.8, 0.355, 20.449], [-13.835, 2.82, 20.449], [-15.44, 0.355, 20.449], [-12.405, -2.11, 20.449], [-17.046, -2.11, 20.449], [-20.081, 0.355, 20.449], [-11.514, 2.82, 20.449], [-8.479, 0.355, 20.449], [-16.155, 2.82, 20.449], [-13.12, 0.355, 20.449], [-17.76, 0.355, 20.449], [-14.725, -2.11, 20.449], [-12.317, 1.587, 22.47], [-15.352, 4.052, 22.47], [-16.958, 1.587, 22.47], [-13.923, -0.877, 22.47], [-18.563, -0.877, 22.47], [-15.528, -3.342, 22.47], [-9.997, 1.587, 22.47], [-13.032, 4.052, 22.47], [-14.637, 1.587, 22.47], [-11.602, -0.877, 22.47], [-16.243, -0.877, 22.47], [-19.278, 1.587, 22.47]]}, "notes_on_the_results": {"warnings": ["By PET-MAD's energies of known phases, these two would react, by 0.03 eV an atom. This is their contact before any new phase has grown."]}, "run_times": ["search of a film's placings with PET-MAD (96 atoms): 84 s on 16 vCPUs (Intel Xeon).", "r²SCAN+rVV10 relaxation of a slab, 5 runs (48 to 96 atoms): 40 to 1,016 s each on 16 vCPUs (AMD EPYC, Intel Xeon)."]}